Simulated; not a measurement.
{"formula": "InTaOBr2Cl2", "space_group": "C2", "property": "spin–orbit splittings at the band edges", "method": {"name": "r²SCAN with spin–orbit coupling", "program": "dft", "known_error": "In our tests on 11 semiconductors with no atom heavier than tellurium, r²SCAN's split-off energies were typically 5% under the measured ones (in Carrier and Wei, arXiv:cond-mat/0403409), while its gaps are usually too narrow, and its spin splittings have had only one test against measurement (Sakano et al., arXiv:1205.3005)."}, "notes": ["The bands, and so the gap, were made self-consistent with spin–orbit coupling, with no atom moved.", "Coordinates of k are in the reciprocal axes of the conventional cell.", "The remaining notes are on the crystal's structure and ground state.", "The gap of a halide in r²SCAN+rVV10 is typically 25 to 35% too narrow, by our tests."], "structure": {"cell": {"a": 12.564, "b": 3.868, "c": 7.585, "beta": 107.63}, "sites": [["In", "2a", 0, 0, 0], ["Ta", "2b", 0, 0.4896, 0.5], ["O", "2b", 0, 0.0119, 0.5], ["Br", "4c", 0.1531, 0.5185, 0.8102], ["Cl", "4c", 0.1358, 0.5198, 0.339]], "relaxed_in": "r²SCAN+rVV10", "starting_structure": "a calculated one from the Open Quantum Materials Database"}, "values": {"r²SCAN_gap_without_the_coupling_eV": 1.51, "r²SCAN_gap_with_the_coupling_eV": 1.49, "valence_top_at": "zone-boundary point k = (0, 0, 0.5)", "conduction_bottom_at": "near k = (0.17, 0.5, 0)", "valence_spin_splitting_meV": 0, "valence_spin_splitting_coefficient_α_eV_Å": "under 0.05", "conduction_spin_splitting_meV": 1, "conduction_spin_splitting_coefficient_α_eV_Å": "under 0.05"}, "ground_state": {"method": "r²SCAN+rVV10", "program": "dft", "energy_above_hull_meV_per_atom": 35, "magnetic_order": "none"}, "notes_on_the_results": {"notes": ["Without the coupling, neither edge is a threefold level that lies clear of the other bands, so no split-off energy is given.", "Spins at the valence edge: the band's two branches lie within 1 meV of each other. Near the zone-boundary point k = (0, 0, 0.5) they have no splitting that is linear in k, or one with a coefficient under 0.05 eV Å. The fit gives about 0.025, which is too small to be resolved here.", "Spins at the conduction edge: the band's two branches lie 1.4 meV apart. The edge lies 0.175 Å⁻¹ from the zone-boundary point k = (0.5, 0.5, 0), where time reversal makes them meet, and under 1 meV lower than the band there. Near that point they have no splitting that is linear in k, or one with a coefficient under 0.05 eV Å. The fit gives about 0.022, which is too small to be resolved here."]}, "run_times": {"this_property": ["r²SCAN single point, 2 runs (7 atoms): 15 s (60 k-points) and 27 s (225 k-points) on 4 vCPUs (Intel Xeon).", "r²SCAN single point with band energies, 2 runs (7 atoms, 60 k-points): 15 s (bands at 20 k-points) and 27 s (bands at 88 k-points) on 4 vCPUs (Intel Xeon).", "r²SCAN+SOC single point with band energies (7 atoms, 60 k-points, with a search for the band edges over many further k-points): 31 s on 16 vCPUs (Intel Xeon).", "Together these used 14 vCPU-minutes."]}}